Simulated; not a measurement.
{"formula": "NaAgHfF6", "space_group": "P-31c", "property": "refractive index and optical absorption", "method": {"name": "r²SCAN by independent particles, moved to HSE06's gap, without excitons, local fields, phonons or spin–orbit coupling", "program": "dft", "known_error": "In our tests on 54 crystals with direct gaps over 1.2 eV, it missed the refractive index measured below the gap by 3% on average, while Abbe numbers were about a quarter too high, and absorption near the edge was often only half the measured."}, "notes": ["The onsets rest on HSE06's gap, which is too narrow in such halides, and leave out excitons, which lower a real edge and so take back part of that error. In our tests on five, that gap lay from 1.5 eV under the measured edge of absorption to 0.3 above it.", "The remaining notes are on the crystal's structure and ground state.", "r²SCAN puts Cu's and Ag's filled d levels too high, so such a compound's gap is typically 1 to 2 eV too narrow, and can close."], "caution": "Some of these results are doubtful; see the notes after them.", "values": {"refractive_index_at_long_wavelengths": 1.48, "electronic_permittivity": 2.19, "refractive_index_at_589_nm": 1.49, "refractive_index_at_589_nm_by_polarisation": {"across c": 1.5, "along c": 1.48}, "birefringence_at_long_wavelengths": 0.016, "birefringence_at_589_nm": 0.016, "abbe_number": 74, "onset_of_direct_absorption_at_1_per_μm_eV": 6.2, "onset_above_band_gap_eV": 0.99, "onset_of_direct_absorption_at_10_per_μm_eV": 7.45, "direct_absorption_at_589_nm_per_μm": 0, "efficiency_of_an_ideal_solar_cell_0.5_μm_thick_by_direct_absorption_percent": 0.0}, "structure": {"cell": {"a": 5.786, "c": 9.556}, "sites": [["Na", "2c", "1/3", "2/3", 0.25], ["Ag", "2b", 0, 0, 0], ["Hf", "2d", "2/3", "1/3", 0.25], ["F", "12i", 0.037, 0.3827, 0.6353]], "relaxed_in": "r²SCAN", "starting_structure": "a calculated one from the Alexandria database"}, "ground_state": {"method": "r²SCAN", "program": "dft", "energy_above_hull_meV_per_atom": 53, "magnetic_order": "none"}, "notes_on_the_results": {"notes": ["Every transition is moved up by 1.58 eV, which makes the least direct gap 5.28 eV, as in HSE06. The band gap in HSE06 is 5.21 eV, and without phonons nothing is absorbed between the two.", "The transition across r²SCAN's least direct gap, at Γ, is forbidden or nearly so: its Kane energy 2|p|²/m is under 0.01 eV. The first transition at that point whose mean Kane energy is 1 eV or more lies 2.91 eV higher.", "Direct absorption that is under 1 per μm, but can still matter in a thick piece, begins at the least direct gap of 5.28 eV.", "Some polarisation reaches 1 per μm at 6.13 eV, and at 6.80 eV all of them do, a spread of 0.67 eV. By axis, it is first reached at 6.13 eV across c and 6.80 eV along c. In between, the strongest absorption falls back to 1.2 per μm, at 6.80 eV.", "Up to 12 eV, the mean ε₂, smoothed by 0.1 eV, has peaks of 1.1 at 7.5 eV, 0.25 at 8.1 eV and 3.8 at 10.9 eV.", "Spin–orbit coupling, which is left out, narrows the least direct gap by 0.11 eV, and may move the onsets by as much."]}, "run_times": {"this_property": ["HSE06 single point (18 atoms, 32 k-points): 18 s on 16 vCPUs (Intel Xeon).", "r²SCAN single point with independent-particle optics (18 atoms, 75 k-points, 164 bands, k·p interpolation between the k-points): 84 s on 4 vCPUs (Intel Xeon).", "r²SCAN single point with independent-particle optics (18 atoms, 75 k-points, 1 k-point for the optics, 43 empty bands): 25 s on 4 vCPUs (Intel Xeon).", "Together these used 12 vCPU-minutes."]}}